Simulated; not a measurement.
{"formula": "Sr3Ge2P4", "space_group": "P2_1/c", "property": "spin–orbit splittings at the band edges", "method": {"name": "r²SCAN with spin–orbit coupling", "program": "dft", "known_error": "In our tests on 11 semiconductors with no atom heavier than tellurium, r²SCAN's split-off energies were typically 5% under the measured ones (in Carrier and Wei, arXiv:cond-mat/0403409), while its gaps are usually too narrow, and its spin splittings have had only one test against measurement (Sakano et al., arXiv:1205.3005)."}, "notes": ["The bands, and so the gap, were made self-consistent with spin–orbit coupling, with no atom moved.", "The crystal has an inversion, which with time reversal keeps every level twofold, so no band's spins are split.", "Coordinates of k are in the reciprocal axes of the conventional cell.", "The remaining notes are on the crystal's structure and ground state.", "The gap in r²SCAN+rVV10 is typically 20 to 30% too narrow, by our tests."], "values": {"r²SCAN_gap_without_the_coupling_eV": 1.15, "r²SCAN_gap_with_the_coupling_eV": 1.15, "valence_top_at": "Γ", "conduction_bottom_at": "near k = (0.5, 0.1, −0.47)", "valence_spin_splitting_meV": 0, "valence_spin_splitting_coefficient_α_eV_Å": 0, "conduction_spin_splitting_meV": 0, "conduction_spin_splitting_coefficient_α_eV_Å": 0}, "structure": {"cell": {"a": 7.447, "b": 18.101, "c": 7.25, "beta": 112.02}, "sites": [["Sr", "4e", 0.2163, 0.1845, 0.0108], ["Sr", "4e", 0.2566, 0.0645, 0.5118], ["Sr", "4e", 0.261, 0.5581, 0.5051], ["Ge", "4e", 0.212, 0.6274, 0.0263], ["Ge", "4e", 0.3138, 0.7411, 0.9088], ["P", "4e", 0.0105, 0.5604, 0.7577], ["P", "4e", 0.048, 0.6853, 0.2187], ["P", "4e", 0.4904, 0.5685, 0.2374], ["P", "4e", 0.4959, 0.7006, 0.718]], "relaxed_in": "r²SCAN+rVV10", "starting_structure": "a measured one from the Crystallography Open Database"}, "ground_state": {"method": "r²SCAN+rVV10", "program": "dft", "energy_above_hull_meV_per_atom": 0, "magnetic_order": "none"}, "notes_on_the_results": {"notes": ["Without the coupling, neither edge is a threefold level that lies clear of the other bands, so no split-off energy is given."]}, "run_times": {"this_property": ["r²SCAN single point (36 atoms, 12 k-points): 24 s on 4 vCPUs (AMD EPYC).", "r²SCAN single point (36 atoms, 40 k-points): 27 s on 16 vCPUs (AMD EPYC).", "r²SCAN single point with band energies, 5 runs (36 atoms, 12 k-points): from 13 s (bands at 10 k-points) to 33 s (bands at 42 k-points) on 16 vCPUs (AMD EPYC), summing to 1.7 min.", "r²SCAN+SOC single point with band energies (36 atoms, 12 k-points, with a search for the band edges over many further k-points): 43 s on 16 vCPUs (AMD EPYC).", "Together these used 47 vCPU-minutes."]}}